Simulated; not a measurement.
{"formula": "Ca6Au5Sn", "space_group": "Immm", "property": "optical response and colour of a metal", "method": {"name": "r²SCAN", "program": "dft", "known_error": "In our tests on 21 metals, its reflectance near 633 nm missed the measured one by 4 percentage points in the median, but by 19 to 28 in copper, TiN and AuAl₂, and in an earlier test by 38 in VN."}, "notes": ["The spectrum is that of independent particles, without local fields or spin–orbit coupling. The free electrons' damping isn't calculated, but taken as 0.1 eV. The transitions between bands are smeared by 0.1 eV, and their lifetimes, which would smooth peaks and dips, are left out.", "A reflectance is a flat surface's at normal incidence, and the colour is that of its mirror reflection in daylight. They and ε are means over polarisations. The film is free-standing and has that mean ε, and the sunlight is AM1.5G. The sphere is far smaller than the wavelength, and a value for a range is a mean over photon energy. The dip is the lowest clear local minimum from 390 to 750 nm, and its place is only rough.", "r²SCAN puts the filled d bands of Au too high, so any transitions from them begin too low, in a true metal by some tenths of an eV.", "The lowest plasmon is taken as the first energy at which ε₁ rises through zero with an ε₂ under 2, or under 5 if that zero is sharp. The strongest peak of energy loss can lie far higher. Over 8 eV ε₁ often grazes zero, so the plasmon can be many eV wide, and another zero could have counted. Its energy hasn't been tested against measurement."], "values": {"unscreened_plasma_energy_of_free_electrons_eV": 4.63, "least_unscreened_plasma_energy_over_polarisations_eV": 4.37, "polarisation_of_plasmon_and_onset": "none, as they are those of the mean ε", "lowest_plasmon_eV": 10.79, "interband_onset_eV": null, "reflectance_percent": {"450 nm": 30, "550 nm": 65, "633 nm": 76, "650 nm": 77}, "permittivity_at_633_nm": {"ε1": -10, "ε2": 5.6}, "dip_in_reflectance": {"wavelength_nm": 460, "reflectance_percent": 30}, "interband_ε2": {"0.5 eV": 46, "0.75 eV": 39, "1 eV": 37, "1.25 eV": 26, "1.5 eV": 11, "2 eV": 5.0, "3 eV": 7.2, "5 eV": 4.6}, "plasmonic_quality_−ε1/ε2_at_633_nm": 1.8, "colour_CIELAB": {"L*": 84, "a*": 2, "b*": 33, "C*": 33}, "sunlight_absorbed_by_an_opaque_piece_percent": 32, "daylight_through_a_10_nm_film_percent": 60, "width_of_hyperbolic_range_eV": 0.0, "absorption_of_a_small_sphere_in_water_um2_per_um3": {"400 to 700 nm": 38, "700 to 1350 nm": 4.0}, "mean_interband_ε2_from_800_to_2500_nm": 31}, "structure": {"cell": {"a": 5.074, "b": 7.469, "c": 15.368}, "sites": [["Ca", "4g", 0, 0.2399, 0], ["Ca", "8l", 0, 0.2539, 0.3306], ["Au", "2b", 0, 0.5, 0.5], ["Au", "4i", 0, 0, 0.1672], ["Au", "4j", 0.5, 0, 0.337], ["Sn", "2c", 0.5, 0.5, 0]], "relaxed_in": "r²SCAN", "starting_structure": "a calculated one from the Alexandria database"}, "ground_state": {"method": "r²SCAN", "program": "dft", "energy_above_hull_meV_per_atom": 43, "magnetic_order": "none"}, "notes_on_the_results": {"notes": ["The free electrons' plasma energy is 4.63 eV (4.8 along a, 4.8 along b and 4.4 along c). The mean ε₁ first rises through zero at 2.66 eV, but with an ε₂ of 4.6 that is too damped to count as a plasmon. With such a loss a zero counts only if its width is under a fifth of its energy, and this one's width is 1.08 eV. The lowest zero that is sharp, or has little loss, is the plasmon at 10.79 eV. By axis, the lowest plasmons are: none under 8 eV (a zero at 2.71 eV is too damped) along a, 2.54 eV along b and none under 8 eV (a zero at 2.76 eV is too damped) along c.", "Up to 8 eV, the mean ε₂ of the transitions between bands has a local peak of 7.1 at 3.0 eV. It is already over 1 at 0.3 eV, the lowest energy that is looked at, so no onset is given. A clear window, in which it stays under 1 just above the plasmon, is looked for only where the plasmon lies under 5 eV.", "At 633 nm, depending on the polarisation, it reflects 79% along a, 74% along b and 74% along c, a contrast of 5 points.", "Between 0.5 and 5 eV, a small sphere of it in water absorbs with its most prominent peak at 2.38 eV, where its cross-section for each volume is 70 μm² per μm³ and ε is −3.9 + 3.2i for the polarisation that absorbs most. The sphere's plasmon needs ε₁ near −3.5 and a small ε₂.", "From 4.94 eV to 5.51 eV, ε₁ is negative for one polarisation and positive for another, and that is the widest of several such stretches. But to count as hyperbolic it has to be larger in size than ε₂ in both, and no such range is 0.05 eV wide. Within that stretch it comes nearest at 5.12 eV, where ε is 0.12 + 4.6i along a, 0.93 + 4.6i along b and −0.37 + 4.5i along c."]}, "run_times": {"this_property": ["r²SCAN single point with independent-particle optics (12 atoms, 192 k-points, 96-point k-mesh for the optics, 197 bands, k·p interpolation between the k-points): 2.3 min on 4 vCPUs (AMD EPYC)."]}}